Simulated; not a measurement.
{"step": "Ni(CH2CHCH2)(Cp)* → Ni(CH2CHCH)(Cp)* + H*", "covered_by": "CH3*, 6 in the cell, or 5.7 a nm²", "abbreviations": {"Cp": "cyclopentadienyl, C5H5"}, "face": "δ-Ni₂Si(100)", "about": "Part of a network of reactions for the thermal atomic layer deposition of Ni2Si on itself. The slab was cut from the crystal at rev-vdW-DF2's lattice (a = 5.016, b = 3.715, c = 7.040 Å), and is 6.9 Å thick, with its lowest 44% of atoms held and Ni outermost. In rev-vdW-DF2 it had the lowest surface energy, by only 1 to 3%, of 57 endings of 9 low-index faces that aren't polar, each in its smallest cell, at chemical potentials midway between those of the film's equilibria with its two neighbouring solids. In rev-vdW-DF2's tests of this slab with Cl, CO and an adatom, a finer k-mesh than the energies' moved an energy of adsorption by up to 0.007 eV (0.5%), a wider cell (where the site was the same) by 0.009 eV (0.7%), and more held layers by 0.07 eV (5.0%), where the percentages are of those energies' mean size. The film is taken to be this form of the crystal, though it may grow in another, or be amorphous.", "method": "Plane-wave PAW DFT in our DFT code. rev-vdW-DF2 made the structures and vibrations, from starts that learned potentials proposed, and r²SCAN+rVV10, optB88-vdW and RPBE are single points on those structures. optB88-vdW is close kin to rev-vdW-DF2, so their agreement shows little. RPBE has no dispersion, so it binds large fragments too weakly, to the slab and to each other. A star marks what is adsorbed. Energies are electronic, with no zero-point energy unless they say so. PET-MAD ran with D3 dispersion. The slab is Ni48Si24, with its lowest 32 atoms held, in a cell of 1.05 nm² by 25 Å, with a dipole correction. Its k-mesh is 2×2 shifted for structures and 3×3 for energies, which are extrapolated from a Gaussian smearing of 0.2 eV. Each energy had a search for lower electronic states. rev-vdW-DF2's also tested for a magnet, and the other methods have spin only where it found one. In a bond or a structure the slab's atoms are marked (s) and the layer's (l), and z is from the slab's highest atom under the layer alone. Atoms count as bonded within 1.22 times the sum of their covalent radii plus 0.1 Å, and hollows of different stacking aren't told apart. Wavenumbers are with the slab held still, so by the reduced mass the stretch of a bond to one of its atoms is too low, by up to about half where that atom is much the lighter. The layer is held still too, so the stretch of a heavy atom's bond to one of its light atoms can be several times too low. The layer's copies are spectators, and whatever the equation names is added to them. Every structure has that same count, which stay whole on the slab but are arranged anew, and its energy is taken against the layer alone, as its own search arranged it, which needn't be the lowest way. What is added can squeeze the spectators into the rest of a small cell, which can cost more than on a wide face at this coverage. Only a metal atom that is added, bare or in a complex, may bond to spectators, and not if one of its ligands is their like. Any other bond to one counts as another species, and so as another step. Whether such a layer would form, or last at a process's temperature, isn't tested here. Each reactant and product is at its lowest found, in a cell of its own with the whole layer. But Ni(CH2CHCH2)(Cp)* was sought by landing the free molecule, so a lower form may lie behind a barrier. A path may pass through such a form, and the values still count from the given one.", "the_layer_alone_in_rev-vdW-DF2": {"copies_by_their_bonds": {"C to 1 Ni and 1 Si": 2, "C to 2 Ni; H to 1 Ni": 2, "C to 1 Ni and 1 Si; H to 1 Ni": 2}}, "search": "The learned potential PET-MAD began 18 scans and 40 guesses with the bonds half made, tried tops in 64 further arrangements of the spectators, and refined the lowest. DFT tried 2 of its lowest paths, and a lower one may exist. Moves between sites, of the spectators too, are taken to be faster than the step.", "known_errors": ["Against 15 barriers of small molecules on Ru, Rh, Ir and NiAl, derived from measurements (three are those of functionals that match molecular beams, one of them RPBE), the mean absolute error was 0.41 eV (46% of the mean size) in rev-vdW-DF2, 0.50 (55%) in r²SCAN+rVV10, 0.35 (39%) in optB88-vdW and 0.16 (18%) in RPBE. On average rev-vdW-DF2 put the 7 from the gas 0.56 eV (77%) too low, the 5 splittings on the surface 0.29 eV (31%) too low and the 3 recombinations 0.28 eV (22%) too high. In rev-vdW-DF2, 29 differences between them of over 0.2 eV (0.87 on average) were 58% off, and 86% had the right sign. So rev-vdW-DF2 missed our pass mark (0.2 eV and 25%, with differences under 50% off and 85% right in sign). RPBE met it. Trends between faces are barely tested. No measured case had a halogen, a precursor or a large ligand, or was on Mo or a silicide.", "In all 26 whole reactions that were checked against tabulated enthalpies (of metal halides, carbonyls and RuO₄), all four methods put the way from the gaseous precursor to the film too far uphill, by a mean 1.6 to 1.9 eV a molecule (47% to 57% of the mean size). Their spread doesn't show this error, and how it's shared among the steps is unknown.", "That check is of clean faces. Among spectators only two values were checked, water's binding among O on Ru and CO's barrier to burning among O on Rh (with 0.44 of a layer, against the measured 0.5), and the mean absolute error was 0.18 eV (20% of the mean size) in rev-vdW-DF2, 0.33 (37%) in r²SCAN+rVV10, 0.18 (21%) in optB88-vdW and 0.27 (30%) in RPBE. These are too few for a pass.", "A lower arrangement may exist. A fragment that is no step's reactant has seldom had such a start.", "Of 161 random states and tops on covered faces, a search twice as long from another seed found one lower by over 0.1 eV for 29 (18%), by 1.12 eV at most, and only a higher one for 25. It found one for 1 of the 2 that had none.", "In 14 random cases with no spin in the narrower cells, VASP's r²SCAN+rVV10 gave the saddles' heights over their two ends within 0.008 eV of this program's on average (1.0% of their mean size), and 0.04 eV at worst."], "outcome": "The top is a saddle that was converged on DFT's forces, with a negative curvature along its mode. DFT relaxations from its two sides gave the structures before and after it. Those could stop at 0.05 eV/Å, so either may be a shelf and no true minimum.", "top_above_the_reactants_eV": {"covered": {"rev-vdW-DF2": 1.03, "r²SCAN+rVV10": 1.01, "optB88-vdW": 0.98, "RPBE": 1.73, "range": "0.75 eV, 63% of their mean size (0.05 eV without RPBE)"}, "clean": {"rev-vdW-DF2": 0.45, "r²SCAN+rVV10": 0.44, "optB88-vdW": 0.53, "RPBE": 0.53}}, "top_above_the_free_molecule_eV": {"covered": {"rev-vdW-DF2": 0.38, "r²SCAN+rVV10": 0.22, "optB88-vdW": 0.11, "RPBE": 2.39, "range": "2.28 eV, 294% of their mean size (0.27 eV without RPBE)", "signs": "agree"}, "clean": {"rev-vdW-DF2": -2.8, "r²SCAN+rVV10": -3.12, "optB88-vdW": -2.57, "RPBE": -0.76}}, "rise_of_the_top_from_the_clean_face_eV": {"rev-vdW-DF2": 3.19, "r²SCAN+rVV10": 3.34, "optB88-vdW": 2.68, "RPBE": 3.16, "range": "0.66 eV, 21% of their mean size (0.66 eV without RPBE)", "signs": "agree"}, "rates": {"about": "By transition-state theory, at kT/h over the highest in free energy of the top and the two sides, with no tunnelling, diffusion or count of equivalent paths. Where two fragments meet, a constant is per site, and is to be multiplied by both coverages. The adsorbate's atoms vibrate harmonically on a rigid slab, with imaginary modes and those under 50 cm⁻¹ raised to that, which understates the entropy of what is loosely bound. They leave out the layer's own vibrations and the entropy of its arrangements. The products apart have no energy here, so no rise to them is counted.", "°C": [200, 300, 400], "forward": {"rev-vdW-DF2_zero_point_change_to_the_top_eV": -0.19, "rev-vdW-DF2_prefactor_over_the_top_at_300_°C_per_s": "8.8e+11", "log10_rate_constant_per_s": {"rev-vdW-DF2": [3.0, 4.6, 5.7], "r²SCAN+rVV10": [3.1, 4.7, 5.9], "optB88-vdW": [3.4, 5.0, 6.1], "RPBE": [-4.5, -1.6, 0.5], "range": [7.9, 6.6, 5.6], "range_without_RPBE": [0.4, 0.4, 0.4]}}, "from_the_gas": {"about": "Of an ideal gas that is trapped at every collision, and then either leaves or takes this step, on 15 sites a nm². It assumes a free way to where the path begins, which may be a ready hole in the layer, so the real chance may be orders of magnitude lower.", "collisions_per_site_and_s_at_10_Pa": [6300.0, 5700.0, 5300.0], "log10_chance_per_collision_if_the_way_in_is_free": {"rev-vdW-DF2": [-8.3, -7.7, -7.3], "r²SCAN+rVV10": [-6.6, -6.3, -6.0], "optB88-vdW": [-5.4, -5.3, -5.2], "RPBE": [-29.8, -25.4, -22.3], "range": [24.4, 20.1, 17.1], "range_without_RPBE": [2.9, 2.4, 2.1]}}}, "in_rev-vdW-DF2": {"apart": {"Ni(CH2CHCH2)(Cp)*": "C to 1 Ni (×2)"}, "along_the_path": {"before": {"eV_against_the_top_on_the_structures_mesh": -0.93, "parting_C7–H8_Å": 1.1, "bonded": "Ni to 2 Ni and 1 Si; C to 1 Ni (×2); H to 1 Ni"}, "top": {"eV_against_the_top_on_the_structures_mesh": 0.0, "parting_C7–H8_Å": 1.83, "bonded": "Ni to 2 Ni and 1 Si; C to 1 Ni (×2); H to 1 Ni"}, "after": {"eV_against_the_top_on_the_structures_mesh": -0.27, "parting_C7–H8_Å": 2.43, "bonded": "Ni to 2 Ni and 1 Si; C to 1 Ni (×2); H to 2 Ni; H to 1 Ni"}}, "at_the_top": {"bonds_to_the_slab_Å": {"Ni1–Ni(s)": [2.38, 2.53], "Ni1–Si(s)": [2.48], "C7–Ni(s)": [1.88], "H8–Ni(s)": [1.51], "C18–Ni(s)": [2.16]}, "own_bonds_Å": {"Ni1–C2": 2.07, "Ni1–C5": 2.06, "C2–C5": 1.4, "Ni1–C7": 2.02, "C5–C7": 1.41, "Ni1–C10": 2.34, "C10–C12": 1.39, "C12–C14": 1.43, "C14–C16": 1.38, "Ni1–C18": 2.08, "C10–C18": 1.47, "C16–C18": 1.47}, "bader_charge_e": -0.35, "bader_charges_e": {"Ni1": 0.39, "C2": -0.12, "C5": -0.06, "C7": -0.26, "C10": -0.11, "C12": -0.05, "C14": -0.05, "C16": -0.05, "C18": -0.24}, "work_function_eV": {"the_layer_alone": 3.9, "with_it": 4.25}, "wavenumbers_cm-1": "715i 64 82 109 118 140 142 163 166 193 210 283 306 348 371 461 500 561 603 606 674 716 720 800 804 815 839 884 892 901 919 939 982 991 1042 1061 1066 1101 1167 1214 1245 1274 1365 1388 1391 1466 1478 1762 2627 3010 3026 3033 3104 3119 3130 3142 3159", "to_the_nearest_spectators_Å": ["H11–H(l) 1.97", "H9–H(l) 2.07", "H19–H(l) 2.11"], "structure_Å": "Ni1 0.00 0.00 1.60; C2 1.63 0.84 2.56; H3 2.20 1.09 1.67; H4 1.47 1.63 3.30; C5 1.48 -0.50 2.95; H6 1.23 -0.74 3.99; C7 1.30 -1.51 1.97; H8 2.74 -1.29 0.86; H9 1.06 -2.50 2.37; C10 -1.67 0.11 3.24; H11 -2.11 -0.86 3.07; C12 -1.29 0.61 4.48; H13 -1.26 0.04 5.40; C14 -0.96 2.00 4.35; H15 -0.63 2.65 5.15; C16 -1.13 2.37 3.03; H17 -0.98 3.36 2.62; C18 -1.57 1.20 2.25; H19 -2.48 1.37 1.60; Si(s) 0.76 0.68 -0.66; Ni(s) 1.44 -1.43 0.09; Ni(s) -1.46 1.13 0.10; H(l) -2.84 -1.88 1.56; H(l) 0.15 -4.21 1.64; H(l) -4.52 1.89 1.84"}}, "notes": ["Ni(CH2CHCH2)(Cp)* is bound differently on the clean face (Ni to 3 Ni and 2 Si; C to 2 Ni; C to 1 Ni (×5)), so the two faces' values are of unlike states.", "In RPBE the reactant lies above the free molecule at this structure, so barriers and rates from that state mean little there."], "doubts": ["Some of these results are doubtful; see the notes after them."], "notes_on_the_results": {"doubts": ["Ni(CH2CHCH2)(Cp)* on the clean face has a ring that lies on the slab, and holds its Ni by only one carbon, so it's well on the way to splitting."]}, "run_times": ["a search for a fragment's layers with the learned potential PET-MAD (128 atoms): 4,449 s on 16 vCPUs (AMD EPYC).", "anneals by molecular dynamics, and relaxations with a learned potential, and not DFT (96 atoms): 133 s on one shared H100.", "relaxations with a learned potential, and not DFT (96 atoms): 2 s on one shared H100.", "rev-vdW-DF2 relaxation of a slab in our DFT code, 5 runs (96 atoms): 64 to 573 s each on 16 vCPUs (AMD EPYC, Intel Xeon).", "rev-vdW-DF2 single point on a slab in our DFT code, with a search for lower electronic states, 4 runs (96 to 115 atoms): 44 to 427 s each on 16 vCPUs (AMD EPYC, Intel Xeon).", "a search for a fragment's poses with the learned potential PET-MAD (91 atoms): 1,487 s on 16 vCPUs (AMD EPYC).", "a search for a step's saddles with the learned potential PET-MAD, 2 runs (91 to 115 atoms): 1,036 to 2,093 s each on 16 vCPUs (AMD EPYC, Intel Xeon).", "a search for a fragment's poses among spectators with the learned potential PET-MAD (115 atoms): 1,811 s on 16 vCPUs (Intel Xeon).", "rev-vdW-DF2 search for a saddle and its ends in our DFT code, with the learned potential PET-MAD choosing the steps (115 atoms): 672 s on 16 vCPUs (AMD EPYC).", "r²SCAN+rVV10 single point on a slab in our DFT code, with a search for lower electronic states, 2 runs (96 to 115 atoms): 270 to 370 s each on 16 vCPUs (Intel Xeon).", "optB88-vdW single point on a slab in our DFT code, with a search for lower electronic states, 2 runs (96 to 115 atoms): 45 to 102 s each on 16 vCPUs (AMD EPYC, Intel Xeon).", "RPBE single point on a slab in our DFT code, with a search for lower electronic states, 2 runs (96 to 115 atoms): 58 to 94 s each on 16 vCPUs (AMD EPYC, Intel Xeon).", "rev-vdW-DF2 force constants of an adsorbate by finite differences in our DFT code, 4 runs (115 atoms): 445 to 1,052 s each on 16 vCPUs (AMD EPYC, Intel Xeon)."]}